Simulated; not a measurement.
{"formula": "Ba3O", "space_group": "Cmme", "property": "surface energy and work function", "of": {"face": "(0 0 1)", "termination": "Ba, with 2 Ba at 0.34 Å beneath it as cut"}, "method": {"name": "r²SCAN+rVV10 on a slab", "program": "dft", "known_error": "In our r²SCAN tests on four faces of Fe and Ni, work functions were 0.25 to 1.0 eV too low, and Fe's mean surface energy matched measurement; other magnets' are untested."}, "notes": ["The slab was started in the crystal's magnetic order, and no other was tried at the face.", "The surface stress is rough: in our test on one face of a metal, it went from 0.8 to 1.9 N/m with the mesh and the thickness.", "The cut breaks 6.2 Ba–Ba (4.59 to 4.83 Å) bonds per nm², for the two new faces together.", "The slab is bare and stoichiometric. A learned potential (PET-OMat) chose its cut and starting positions, from which r²SCAN+rVV10 relaxed it. A reconstruction may have been missed, and no other thickness was tried.", "The remaining notes are on the crystal's structure and ground state.", "r²SCAN+rVV10 can give a metal moments that are too large, or that the real one lacks, and can choose the wrong order."], "caution": "Some of these results are doubtful; see the notes after them.", "structure": {"cell": {"a": 6.363, "b": 20.355, "c": 6.657}, "sites": [["Ba", "4g", 0, 0.25, 0.2515], ["Ba", "8m", 0, 0.067, 0.7995], ["O", "4a", 0.25, 0, 0]], "relaxed_in": "r²SCAN+rVV10", "starting_structure": "a calculated one, made by putting other elements into a structure from the Materials Project or the Crystallography Open Database and relaxing it with the learned potential PET-OMat", "slab": {"atoms": 16, "thickness_A": 13.3, "surface_cell": {"a": 6.36, "b": 10.66, "gamma": 107.4}}}, "values": {"surface_energy_J_per_m2": 0.27, "work_function_eV": 2.49, "tensile_surface_stress_averaged_over_directions_N_per_m": 0.1, "outer_atoms_move_out_from_slab_middle_A": {"Ba": -0.3}}, "ground_state": {"method": "r²SCAN+rVV10", "program": "dft", "energy_above_hull_meV_per_atom": 37, "magnetic_order": "ferromagnetic", "kind_of_order_is_decided_in_this_method": false}, "notes_on_the_results": {"notes": ["The atoms of so soft a crystal can stay where the learned potential left them, with forces under the limit, so the outer atoms' moves are unsure.", "The remaining notes are on the crystal's structure and ground state.", "The magnetic order is undecided, since a rougher run with opposed spins, which are slight within the atomic spheres, ended near or below parallel spins and wasn't followed up."]}, "run_times": {"this_property": ["The learned potential PET-OMat, first guess at the structure, which DFT may not use (8 atoms): 7 s on 4 vCPUs (Intel Xeon).", "The learned potential PET-OMat, screening and relaxations of candidate slabs, 3 runs (at most 96 atoms): from 46 s (1 face) to 1.8 min (13 faces) on 16 vCPUs, summing to 3.6 min.", "r²SCAN+rVV10 relaxation in a fixed cell, 5 runs (spin-polarised, cell with vacuum): from 71 s (16 atoms, 36 k-points, 7 steps) to 4.4 min (16 atoms, 18 k-points, 6 steps) on 16 vCPUs (AMD EPYC), summing to 14 min.", "r²SCAN+rVV10 single point, 8 runs (spin-polarised): from 68 s to 5.7 min (both of those: 16 atoms, 81 k-points, cell with vacuum) on 16 vCPUs (AMD EPYC), summing to 22 min.", "Together these used 10 vCPU-hours.", "These runs were for 4 cuts of its faces together."]}}